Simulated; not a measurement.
{"material": "amorphous SiO₂/largely crystalline HfO₂ with an oxide layer of La, at 3.6×10¹⁴ cations/cm²", "family": "thinner and thicker dipole layers between amorphous silica and largely crystalline hafnia", "design": {"dopant": "La", "codopant": null, "share": 50, "cations": 4}, "added_cations_1e14_per_cm2": {"La": 3.63}, "method": "Learned potentials made this structure. NEP89 quenched the two films, and PET-MAD relaxed them, and then, with every mass set to 25 u, melted the middle of the stack at 5000 K, held it at 3200 K for 4.5 ps, cooled it to 1400 K in 9 ps and then to 100 K, and relaxed it. r²SCAN at 500 eV (PAW, Γ point, dipole correction) then relaxed it for up to 12 steps, towards 0.12 eV/Å. Atoms tagged 0 stayed where the potentials put them, and those tagged 2 moved as one body. The undoped stacks' and crystalline oxides' values were calculated beforehand in the DFT code, with the same PAW files. A threshold shift is the vacuum step of a blank, which is the same stack with a layer of HfO₂, less this stack's. The blank's layer has as many cations as this one. What HSE06 adds to the blank is taken from a blank with eight. No cell was tested for whether bonds still join the silica to the hafnia.", "check_against_measurements": "At this dose the method failed its check. With La, Al and Y, mean shifts from the blank were 0.165 V off, where predicting no shift gives 0.166, though the three came out in the measured order. From the stack with no layer, which wasn't the check's zero, they were 0.05 V off. The measured values were interpolated or scaled from other doses, and the other elements and quantities are unchecked at this one. Measured with La alone, in other stacks: −55 mV for each 10¹⁴/cm² (Suarez-Segovia et al., IEEE Electron Device Letters), and −0.35 V from a cap of unknown dose (Sato et al., VLSI Symposium 2008).", "limits": "There is no silicon channel, gate metal or fixed charge, and the layer was put at the interface by hand. The potentials have no explicit long-range electrostatics. PET-MAD's energies favour large dipoles more than r²SCAN's do, so it probably exaggerates differences between layers. The slab's free faces can set its gap. The melt's height is fixed by an assumed volume for each oxide, which the added thickness mostly repeats.", "note": "This is one small glass. Its step scatters from glass to glass by 0.6 to 1.2 V, depending on the layer, so only the mean of many is a prediction. A state's shares are as the DFT code divides it among the atoms, and another division would give other shares.", "zero_of_the_shifts": "The blank only adds HfO₂ to HfO₂, which should shift nothing, yet its vacuum step lies 0.21 ± 0.05 V from that of the stack with no layer, for an unknown cause. So the zero of these shifts is unsure by about that much, and those from the blank were mostly more negative than the measured ones.", "threshold_shift_of_all_cells_V": {"mean": -0.358, "standard_error": 0.069, "cells": 128, "mean_from_the_stack_with_no_layer": -0.145}, "r2SCAN": {"vacuum_step_hafnia_less_silica_eV": -1.363, "slab_gap_eV": 3.386, "highest_filled_state_shares": {"O": 0.95, "Si": 0.0, "Hf": 0.04, "La": 0.01}, "lowest_empty_state_shares": {"O": 0.43, "Si": 0.0, "Hf": 0.46, "La": 0.12}, "threshold_shift_V": -0.556, "largest_force_left_eV_per_angstrom": 0.108, "dopants": {"La": {"effective_coordination_number": 4.5, "oxygen_bond_angstrom": 2.376, "share_of_its_oxygens_on_Si": 0.19, "share_of_its_oxygens_on_Hf": 0.81}}, "Si_O_Si_bridges": 45, "oxygens_on_one_Si": 6, "O_O_bonds": 0}, "structure_from_the_learned_potentials": {"cell_angstrom": [10.5, 10.5, 28.0], "elements": "O O O O O O O O Si O Si O O O Si O Si O O Si O Si O O Si Si Si O O O Si O O O Si O Si O O O Si O O O O O O O O Si Si Si Si O Si O O O O Si O O Si O Si O Si O O O Si Si Hf O O Hf Hf O O O O Hf O O O O O Hf O Hf O O O O Hf O O Hf O Hf O Hf O O O O O O Hf O O O O Hf Hf Hf O Hf O O Hf O O O Hf O Hf O O O Hf Hf O O Hf O Hf O O O Hf O Hf O La O O O La O O O La La", "tags": "0010101011011011001010000001111001010101011010001010001011110011101010112121222212122121111211212112121222112222121121221121221221221121111212111111111111", "positions_angstrom": [[5.346, 7.885, 5.471], [6.791, 5.822, 5.872], [8.991, 1.247, 10.22], [0.037, 2.566, 6.687], [6.728, 5.692, 12.439], [3.437, 4.273, 8.106], [7.401, 3.136, 12.087], [1.665, 0.792, 5.719], [4.097, 8.749, 11.633], [7.045, 10.053, 10.332], [1.586, 2.216, 6.481], [7.47, 4.896, 10.041], [0.426, 7.483, 11.854], [2.336, 8.826, 7.217], [7.576, 0.837, 9.489], [1.63, 3.256, 9.875], [7.77, 0.373, 6.32], [4.191, 5.452, 5.847], [5.256, 3.973, 10.992], [1.474, 7.513, 7.694], [5.356, 1.484, 11.899], [8.383, 5.905, 6.141], [7.542, 0.557, 7.915], [5.347, 9.317, 7.667], [9.937, 8.491, 5.931], [5.214, 8.133, 8.782], [2.143, 9.734, 5.856], [10.325, 4.051, 11.865], [5.687, 8.403, 12.026], [4.224, 8.788, 9.948], [9.358, 0.804, 11.761], [5.153, 6.782, 7.867], [8.458, 3.424, 8.006], [1.369, 3.572, 13.981], [2.932, 2.97, 8.921], [3.605, 9.774, 12.77], [5.375, 6.476, 6.27], [8.285, 7.996, 11.581], [8.534, 5.994, 7.766], [3.037, 7.487, 11.717], [9.028, 3.075, 6.508], [7.921, 0.667, 12.558], [10.054, 4.896, 9.471], [8.937, 9.77, 6.021], [1.742, 5.471, 10.98], [9.098, 7.178, 5.394], [3.725, 9.862, 5.415], [1.899, 6.135, 6.914], [6.535, 2.058, 9.647], [8.52, 4.809, 8.877], [6.931, 8.547, 10.934], [2.922, 4.879, 6.675], [5.168, 9.394, 6.039], [10.449, 7.977, 7.385], [9.674, 8.43, 12.3], [0.84, 8.941, 5.152], [6.54, 7.706, 9.622], [10.38, 1.674, 12.636], [10.068, 9.867, 11.695], [10.487, 3.191, 13.243], [6.382, 10.398, 5.606], [2.355, 1.893, 7.867], [1.695, 7.064, 10.897], [3.945, 2.094, 9.767], [6.746, 1.773, 12.719], [8.192, 1.866, 5.812], [5.27, 2.408, 10.563], [2.261, 3.598, 5.883], [1.628, 7.457, 9.325], [8.988, 4.465, 5.656], [0.652, 4.364, 10.523], [6.76, 4.497, 11.431], [4.033, 2.441, 22.423], [3.905, 3.206, 17.28], [2.744, 4.194, 22.793], [5.963, 7.586, 17.438], [1.368, 4.193, 21.323], [0.245, 9.444, 21.026], [8.025, 5.936, 20.832], [8.02, 9.438, 20.832], [9.538, 9.14, 16.769], [4.03, 9.441, 22.424], [6.866, 0.678, 19.24], [5.498, 5.942, 21.025], [5.184, 7.691, 22.844], [6.699, 4.044, 19.159], [2.772, 9.442, 20.84], [5.727, 4.276, 17.4], [1.568, 0.843, 18.918], [2.56, 5.952, 18.423], [9.344, 4.135, 18.991], [7.99, 7.69, 22.784], [7.063, 9.475, 17.26], [6.397, 4.24, 15.538], [1.367, 7.694, 21.325], [6.902, 7.731, 19.2], [2.739, 0.692, 22.795], [3.226, 9.732, 14.921], [1.894, 4.172, 19.159], [4.035, 5.941, 22.421], [9.39, 0.637, 18.653], [6.619, 4.193, 21.318], [4.088, 0.802, 18.783], [10.43, 7.694, 22.848], [5.186, 4.192, 22.845], [2.742, 7.694, 22.796], [9.218, 3.446, 14.211], [2.095, 9.561, 16.721], [9.278, 9.441, 22.416], [2.775, 5.945, 20.839], [0.248, 2.444, 21.027], [5.494, 9.444, 21.028], [6.627, 2.248, 17.207], [9.28, 2.442, 22.416], [5.634, 0.436, 17.588], [7.829, 2.69, 15.401], [5.181, 0.693, 22.847], [2.832, 2.391, 18.806], [7.988, 0.694, 22.781], [10.428, 0.692, 22.845], [8.211, 9.183, 15.37], [1.664, 5.849, 16.76], [7.991, 4.195, 22.794], [7.173, 5.899, 17.357], [6.611, 0.693, 21.315], [8.022, 2.45, 20.833], [8.53, 9.316, 18.745], [0.251, 5.944, 21.032], [10.433, 4.191, 22.847], [3.745, 4.827, 14.407], [1.365, 0.693, 21.323], [9.28, 5.94, 22.419], [9.502, 7.57, 18.918], [2.074, 0.894, 14.85], [6.614, 7.693, 21.315], [1.946, 7.738, 19.118], [2.75, 9.539, 18.572], [4.683, 0.284, 15.76], [3.423, 7.708, 14.759], [2.773, 2.439, 20.841], [8.498, 5.878, 18.87], [5.496, 2.444, 21.027], [8.289, 2.398, 18.689], [4.528, 6.01, 17.758], [0.147, 0.709, 16.494], [6.263, 1.951, 14.219], [9.208, 2.61, 16.867], [8.437, 0.632, 15.261], [1.826, 5.976, 14.574], [6.601, 7.847, 15.475], [4.554, 8.947, 17.936], [9.423, 8.438, 13.895], [5.437, 6.327, 14.103], [3.666, 2.591, 14.655]]}, "structure_after_r2SCAN": {"cell_angstrom": [10.5, 10.5, 28.0], "elements": "O O O O O O O O Si O Si O O O Si O Si O O Si O Si O O Si Si Si O O O Si O O O Si O Si O O O Si O O O O O O O O Si Si Si Si O Si O O O O Si O O Si O Si O Si O O O Si Si Hf O O Hf Hf O O O O Hf O O O O O Hf O Hf O O O O Hf O O Hf O Hf O Hf O O O O O O Hf O O O O Hf Hf Hf O Hf O O Hf O O O Hf O Hf O O O Hf Hf O O Hf O Hf O O O Hf O Hf O La O O O La O O O La La", "tags": "0010101011011011001010000001111001010101011010001010001011110011101010112121222212122121111211212112121222112222121121221121221221221121111212111111111111", "positions_angstrom": [[5.346, 7.885, 5.471], [6.791, 5.822, 5.872], [9.081, 1.236, 10.115], [0.037, 2.566, 6.687], [6.874, 5.74, 12.4], [3.437, 4.273, 8.106], [7.557, 3.197, 12.044], [1.665, 0.792, 5.719], [4.204, 8.715, 11.659], [7.102, 10.07, 10.357], [1.586, 2.216, 6.481], [7.416, 4.924, 9.977], [0.502, 7.417, 11.754], [2.336, 8.826, 7.217], [7.617, 0.838, 9.483], [1.6, 3.224, 9.835], [7.77, 0.373, 6.32], [4.191, 5.452, 5.847], [5.315, 3.981, 11.076], [1.474, 7.513, 7.694], [5.493, 1.55, 11.987], [8.383, 5.905, 6.141], [7.542, 0.557, 7.915], [5.347, 9.317, 7.667], [9.937, 8.491, 5.931], [5.214, 8.133, 8.782], [2.143, 9.734, 5.856], [10.496, 4.157, 11.896], [5.799, 8.36, 12.004], [4.272, 8.788, 9.974], [9.55, 0.813, 11.633], [5.153, 6.782, 7.867], [8.458, 3.424, 8.006], [1.707, 3.496, 13.834], [2.932, 2.97, 8.921], [3.785, 9.753, 12.81], [5.375, 6.476, 6.27], [8.393, 7.986, 11.472], [8.534, 5.994, 7.766], [3.105, 7.483, 11.726], [9.028, 3.075, 6.508], [8.15, 0.742, 12.5], [10.04, 4.908, 9.498], [8.937, 9.77, 6.021], [1.887, 5.463, 10.811], [9.098, 7.178, 5.394], [3.725, 9.862, 5.415], [1.899, 6.135, 6.914], [6.564, 2.048, 9.684], [8.52, 4.809, 8.877], [7.01, 8.537, 10.887], [2.922, 4.879, 6.675], [5.168, 9.394, 6.039], [10.449, 7.977, 7.385], [9.788, 8.402, 12.179], [0.84, 8.941, 5.152], [6.586, 7.735, 9.564], [10.662, 1.688, 12.395], [10.197, 9.842, 11.586], [10.795, 3.149, 13.138], [6.382, 10.398, 5.606], [2.355, 1.893, 7.867], [1.803, 7.053, 10.847], [3.962, 2.157, 9.829], [6.966, 1.825, 12.698], [8.192, 1.866, 5.812], [5.312, 2.425, 10.612], [2.261, 3.598, 5.883], [1.697, 7.503, 9.3], [8.988, 4.465, 5.656], [0.71, 4.398, 10.48], [6.834, 4.528, 11.419], [4.662, 2.358, 22.438], [4.438, 3.132, 17.316], [3.374, 4.111, 22.808], [6.487, 7.498, 17.506], [1.997, 4.11, 21.338], [0.875, 9.36, 21.042], [8.655, 5.853, 20.847], [8.649, 9.355, 20.847], [10.022, 9.055, 16.688], [4.659, 9.358, 22.439], [7.437, 0.593, 19.248], [6.128, 5.859, 21.04], [5.813, 7.608, 22.859], [7.286, 3.971, 19.178], [3.401, 9.358, 20.855], [6.251, 4.199, 17.424], [2.127, 0.746, 18.968], [3.084, 5.859, 18.422], [9.914, 4.06, 18.958], [8.619, 7.607, 22.8], [7.581, 9.389, 17.3], [6.856, 4.191, 15.567], [1.996, 7.611, 21.34], [7.488, 7.662, 19.23], [3.368, 0.608, 22.81], [3.658, 9.664, 14.987], [2.462, 4.085, 19.192], [4.665, 5.858, 22.436], [9.943, 0.556, 18.633], [7.248, 4.11, 21.333], [4.64, 0.718, 18.822], [11.06, 7.611, 22.863], [5.815, 4.109, 22.86], [3.371, 7.611, 22.811], [9.564, 3.307, 14.166], [2.586, 9.476, 16.77], [9.908, 9.358, 22.431], [3.405, 5.862, 20.854], [0.877, 2.36, 21.042], [6.124, 9.36, 21.043], [7.124, 2.175, 17.24], [9.91, 2.359, 22.432], [6.161, 0.352, 17.615], [8.24, 2.573, 15.402], [5.811, 0.61, 22.862], [3.381, 2.3, 18.821], [8.618, 0.611, 22.796], [11.058, 0.609, 22.86], [8.6, 9.122, 15.379], [2.137, 5.747, 16.794], [8.621, 4.112, 22.809], [7.698, 5.826, 17.384], [7.241, 0.61, 21.33], [8.651, 2.367, 20.848], [9.083, 9.231, 18.744], [0.88, 5.861, 21.047], [11.062, 4.108, 22.862], [4.074, 4.781, 14.473], [1.994, 0.61, 21.338], [9.909, 5.857, 22.434], [10.067, 7.492, 18.875], [2.533, 0.86, 14.946], [7.244, 7.61, 21.33], [2.519, 7.644, 19.141], [3.291, 9.457, 18.607], [5.174, 0.153, 15.787], [3.77, 7.645, 14.725], [3.403, 2.356, 20.856], [9.059, 5.797, 18.863], [6.125, 2.36, 21.042], [8.837, 2.336, 18.686], [5.042, 5.938, 17.749], [0.616, 0.63, 16.503], [6.585, 1.962, 14.232], [9.678, 2.528, 16.835], [8.801, 0.556, 15.235], [2.151, 5.903, 14.582], [6.993, 7.789, 15.531], [5.084, 8.865, 17.979], [9.594, 8.394, 13.777], [5.779, 6.296, 14.208], [4.063, 2.541, 14.57]]}, "run_times": ["melt and quench of 2 cells with the learned potential PET-MAD, 64 runs (154 atoms): 1,943 to 4,357 s each on 4 vCPUs (AMD EPYC, Intel Xeon).", "r²SCAN relaxation, 128 runs (154 atoms): 103 to 865 s each on 16 vCPUs (AMD EPYC, Intel Xeon).", "HSE06 single point, 4 runs (154 atoms): 361 to 417 s each on 16 vCPUs (AMD EPYC)."]}